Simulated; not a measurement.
{"formula": "Ba9Pt2Au4", "space_group": "P-3c1", "property": "electric field gradients and quadrupole couplings", "method": {"name": "r²SCAN", "program": "dft", "known_error": "In our tests on 74 crystals, 83 quadrupole couplings of various elements lay typically 10% from the measured ones, and within 25% four times in five, though small ones can be far off."}, "notes": ["Spin–orbit coupling is left out, which can move the gradients at and beside Pt and Au. In our tests it moved some heavy elements' by next to nothing, and Bi's in Bi₂Se₃ by over half."], "caution": "Some of these results are doubtful; see the notes after them.", "values": {"sites": null}, "structure": {"cell": {"a": 8.054, "c": 22.638}, "sites": [["Ba", "6f", 0.3034, 0, 0.25], ["Ba", "12g", 0.0095, 0.3324, 0.5855], ["Pt", "4c", 0, 0, 0.1601], ["Au", "4d", "1/3", "2/3", 0.1724], ["Au", "4d", "1/3", "2/3", 0.496]], "relaxed_in": "r²SCAN", "starting_structure": "a calculated one from the Alexandria database"}, "ground_state": {"method": "r²SCAN", "program": "dft", "energy_above_hull_meV_per_atom": 25, "magnetic_order": "none"}, "notes_on_the_results": {"notes": ["The gradients are for atoms at rest. Vzz is the tensor's principal value of largest size, in 10²¹ V/m², and η its asymmetry. C_Q is the size of eQVzz/h, for ¹⁹⁷Au, which has spin 3/2 and Q = +547 mb (Stone, IAEA, INDC(NDS)-0833, 2021). A site's number counts its element's sites in the structure's order. None is given as a value, since a gradient at Au didn't settle.", "At Au1, Vzz = −3.44 along c and η = 0, so ¹⁹⁷Au has C_Q = 45.5 MHz and its NQR line at 22.7 MHz.", "The gradient at Au2 didn't settle, since its Vzz of about +0.24 changes by 0.08 on a coarser mesh of k-points.", "By Löwdin's projections, Au1's d orbitals hold 9.72 electrons, and dxy + dx²−y² − (dxz + dyz)/2 − dz² is 0.00, with z along the axis of Vzz. These counts move charge from anions to cations, so they compare only between sites with like neighbours, and to about 0.03 electron. A positive imbalance makes Vzz more positive, but uneven p orbitals, which aren't counted, often outweigh it.", "Vzz at other sites: Ba1 +5.20, Ba2 +6.20 (with η = 0.82, so of unsure sign), Pt +0.22. Vzz at Pt is unsure, since it changes much with the k-points.", "At another element's site that isn't called unsure, a coarser mesh of k-points may change the gradient by up to a quarter, or by 0.04 × 10²¹ V/m² where it is small."]}, "run_times": {"this_property": ["r²SCAN single point with electric field gradients, 2 runs (30 atoms, 800 eV cutoff): 1.9 min (50 k-points) and 4.5 min (144 k-points) on 16 vCPUs (Intel Xeon).", "r²SCAN single point (30 atoms, 72 k-points): 72 s on 16 vCPUs (Intel Xeon).", "Together these used 2.0 vCPU-hours."]}}